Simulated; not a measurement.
{"formula": "InPo", "space_group": "R3m", "property": "electric field gradients and quadrupole couplings", "method": {"name": "r²SCAN+rVV10", "program": "dft", "known_error": "These runs use's own PAW data, which differ from the ground state's."}, "notes": ["The gradients are for atoms at rest. Vzz is the tensor's principal value of largest size. A coupling is the size of eQVzz/h, for the isotope's tabulated quadrupole moment Q (Stone, IAEA, INDC(NDS)-0833, 2021). A site's number counts its element's sites in the structure's order.", "Spin–orbit coupling is left out, which can move the gradients at and beside In and Po. In our tests it moved some heavy elements' by next to nothing, and Bi's in Bi₂Se₃ by over half.", "We haven't compared a gradient at Po1 and Po2 with measurement, so the known error doesn't cover it.", "The remaining notes are on the crystal's structure and ground state.", "Nearly all the compounds of Po from which the hull is built are copies of like elements' compounds, so a missing competing phase is likelier than usual."], "caution": "The crystal's structure or ground state is in some doubt; see the notes after the results.", "values": {"sites": {"In1": {"Vzz_1e21_V_per_m2": -12.1, "asymmetry": 0.0, "Vzz_axis": "along c (towards a neighbouring In)", "isotope": "115In", "quadrupole_coupling_size_MHz": 226, "highest_NQR_line_MHz": 37.7}, "In2": {"Vzz_1e21_V_per_m2": -12.3, "asymmetry": 0.0, "Vzz_axis": "along c (towards a neighbouring In)", "isotope": "115In", "quadrupole_coupling_size_MHz": 230, "highest_NQR_line_MHz": 38.3}, "Po1": {"Vzz_1e21_V_per_m2": -15.8, "asymmetry": 0.0}, "Po2": {"Vzz_1e21_V_per_m2": -14.0, "asymmetry": 0.0}}}, "structure": {"cell": {"a": 4.43, "c": 26.796}, "sites": [["In", "3a", 0, 0, 0], ["In", "3a", 0, 0, 0.1038], ["Po", "3a", 0, 0, 0.2796], ["Po", "3a", 0, 0, 0.491]], "relaxed_in": "r²SCAN+rVV10", "starting_structure": "a guess, made by putting other elements into another crystal's structure, with its cell estimated from like compounds, by learned potentials and a fit to DFT's volumes"}, "ground_state": {"method": "r²SCAN+rVV10", "program": "dft", "energy_above_hull_meV_per_atom": 0, "magnetic_order": "none"}, "notes_on_the_results": {"notes": ["By Löwdin's projections in the DFT code, In1's p orbital along the axis of Vzz holds 0.73 electrons, and the two across it 0.54 each on average; In2's p orbital along the axis of Vzz holds 0.73 electrons, and the two across it 0.54 each on average. These counts move charge from anions to cations, so they compare only between sites with like neighbours, and to about 0.03 electron. In our tests an imbalance of under 0.2 electron followed the gradient poorly.", "At Po1 and Po2, a coarser mesh of k-points may change the gradient by up to a quarter, or by 0.04 × 10²¹ V/m² where it is small.", "The remaining notes are on the crystal's structure and ground state.", "The ground state's bands, in r²SCAN+rVV10, touch or overlap only slightly, and that functional can close a real gap."]}, "run_times": {"this_property": ["r²SCAN+rVV10 single point with electric field gradients (4 atoms, 8,000 k-points): 1.7 min on 4 vCPUs (Intel Xeon).", "r²SCAN+rVV10 single point with electric field gradients on a coarser k-mesh as a check (4 atoms, 2,700 k-points): 59 s on 4 vCPUs (Intel Xeon).", "r²SCAN+rVV10 single point (4 atoms, 338 k-points): 31 s on 4 vCPUs (Intel Xeon).", "Together these used 13 vCPU-minutes."]}}